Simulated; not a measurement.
{"formula": "AgFeF5", "space_group": "C2/c", "property": "lattice thermal conductivity", "of": {"temperature_K": 600}, "method": {"name": "the phonons' Boltzmann equation with three-phonon, four-phonon and isotope scattering but none by spins, and wave-like tunnelling between branches, on forces from r²SCAN+U", "program": "The DFT code, phono3py 4.13 and FourPhonon 1.3, with our own scripts for the force constants", "known_error": "In our tests near 300 K, some in PBEsol, crystals that were too anharmonic for this method or had imaginary modes came out at 0.3 to 4 times the measured value."}, "notes": ["The crystal is taken as perfectly ordered, and any mixing of its elements on one kind of site, as in a solid solution, would usually lower the conductivity, and greatly if their masses differ widely.", "The forces are those of the antiferromagnetic state that was calculated, at 0 K. Heat that the spins carry is left out, and so is their scattering of phonons. That scattering would lower the lattice's part, above all where the spins are disordered. In our test at 300 K, MnF₂, MnO and MnTe, and NiO and Fe₂O₃ with a U, came out at 0.7 to 1.4 times their measured conductivities, but Cr₂O₃ at 3.4 times.", "An element's sites are numbered in the order in which the structure lists them.", "Wavevectors q are in the reciprocal axes of the conventional cell.", "The remaining notes are on the crystal's structure and ground state.", "r²SCAN+U can choose the wrong magnetic order, or give one to a crystal that really has none."], "caution": "Some of these results are doubtful; see the notes after them.", "values": {"conductivity_W_per_m_K": null}, "structure": {"cell": {"a": 7.322, "b": 7.829, "c": 7.677, "beta": 115.61}, "sites": [["Ag", "4a", 0, 0, 0], ["Fe", "4b", 0, 0.5, 0], ["F", "4e", 0, 0.4649, 0.25], ["F", "8f", 0.0289, 0.2608, 0.9776], ["F", "8f", 0.2086, 0.0273, 0.3774]], "relaxed_in": "r²SCAN+U (U = 2.5 eV on Fe)", "starting_structure": "a calculated one, made by putting other elements into a structure from the Materials Project or the Crystallography Open Database and relaxing it with the learned potential PET-OMat"}, "ground_state": {"method": "r²SCAN+U", "program": "dft", "energy_above_hull_meV_per_atom": 19, "magnetic_order": "antiferromagnetic"}, "notes_on_the_results": {"notes": ["The conductivity isn't settled, since in displacements as large as thermal motion's at 600 K the cubic forces are 30.3% of the harmonic ones, and we trust force constants of the lattice at rest only up to 30%. The fitted force constants give no imaginary phonon.", "Its phonons' widths are on average 14.6% of their frequencies, where we trust this perturbation theory only up to 8%. Without four-phonon scattering, whose calculated rates are unsure once they are so high, the mean width would be 9.3%. The solution itself came to 1.34 W/(m K), as a mean over directions. That and the figures below may be far off, and count as no values. In our tests, crystals that were too anharmonic mostly came out at 0.4 to 0.9 times their measured conductivities, but CuI at 4 times. The force constants were fitted to the forces in 100 randomly displaced supercells, with Born charges found by perturbation theory with PBEsol+U, on the crystal as relaxed in that, with a U of 5 eV on Ag and 3.5 eV on Fe.", "By direction, the solution came to 1.36 W/(m K) along a, 1.63 along b and 1.37 along c, and its principal values are 0.78, 1.60 and 1.63. The lowest lies 32° from the normal to b and c.", "The heat capacity is 2.80 MJ/(m³ K). In displacements as large as classical thermal motion's, the cubic forces are 30% of the harmonic ones. The strongest bonds set that figure, which says little of a loosely held atom. Over all the modes, most of which carry little heat, the phonons' widths are on average 14.6% of their frequencies, and would be 9.3% without four-phonon scattering. Four-phonon collisions make 35% of the scattering of those that carry the heat.", "Half of the heat is carried by phonons below 85 cm⁻¹, and nine tenths below 372, in a spectrum that reaches 619. Half is carried by free paths of over 0.72 nm, in modes that hold 7.2% of the heat capacity. Half is carried by phonons that are faster than 2.2 km/s, and half by those that live longer than 0.37 ps. These medians follow whichever modes still carry the heat, so more scattering can raise them. Those figures are of the mean over directions. In the worst one, half of the heat is carried by modes that hold 2.0% of the heat capacity, and the carriers' velocities have a median component that way of 1.7 km/s, and their lifetimes a median of 0.53 ps. In the best, those are 3.5%, 2.0 km/s and 0.35 ps.", "By frequency, in steps of 50 cm⁻¹ from zero, the shares of the heat are 32, 23, 9, 5, 4, 6, 9, 2, 3 and 3%, with 4% above 500. By branch, counted from the lowest at each wavevector, the first 6 carry 14, 14, 11, 5, 4 and 3%, and the other 36 together 49%.", "These are the 8 modes with the largest shares of the heat on this mesh of 686 wavevectors, each with its number of equivalent wavevectors, its frequency, speed and lifetime, and their joint share: branch 3 at q = (1/7, 1/7, 0), ×4, 36 cm⁻¹, 4.7 km/s, 3.0 ps, 2.0%; branch 2 at q = (0, 0, 1/7), ×2, 15 cm⁻¹, 2.2 km/s, 12 ps, 1.1%; branch 1 at q = (1/7, 1/7, 0), ×4, 19 cm⁻¹, 2.6 km/s, 4.8 ps, 1.0%; branch 2 at q = (0, 1/7, 0), ×2, 13 cm⁻¹, 2.1 km/s, 13 ps, 1.0%; branch 2 at q = (1/7, 0, 0), ×2, 18 cm⁻¹, 2.6 km/s, 7.3 ps, 1.0%; branch 3 at q = (1/7, 0, 0), ×2, 33 cm⁻¹, 4.9 km/s, 2.1 ps, 1.0%; branch 3 at q = (1/7, 1/7, −1/7), ×4, 44 cm⁻¹, 4.5 km/s, 1.4 ps, 0.9%; branch 1 at q = (1/7, 0, 0), ×2, 11 cm⁻¹, 1.9 km/s, 11 ps, 0.8%. The modes nearest Γ also stand for the longer waves that the mesh misses, so their shares, and those of the lowest frequencies, depend on the mesh. The four-phonon rates are sampled at random, so the lifetime and share of a mode that is scattered mostly that way can be far off.", "It would be 34% higher without four-phonon scattering, the same with one isotope of each element, and 1% lower by relaxation times, which treat every collision as resisting the flow. Tunnelling between modes gives 53% of it, or 0.71 W/(m K), which is left out of the shares of the heat above. Our own correction for the longest sound waves, which phono3py's mesh samples poorly, gives 3% of the conductivity. In grains of 100 nm, whose walls scatter every phonon, it is 1.32 W/(m K), or 99% as much. That includes 0.71 W/(m K) of tunnelling, which was calculated again with the walls' scattering added to the modes' widths. Of the heat in those grains, tunnelling aside, half is carried below 89 cm⁻¹ and nine tenths below 385, and the lowest three branches carry 37%. With tunnelling, the conductivity within such a grain is 1.34 W/(m K) along a, 1.61 along b and 1.35 along c. Tunnelling isn't calculated again for the mean values without four-phonon scattering and with one isotope of each element, but is held at 0.71 W/(m K).", "By the fitted force constants, the lowest optical mode at Γ is 52 cm⁻¹, moving the atoms mostly along b, with 48% of its kinetic energy on Ag, 31% on F (17% on F3 and 14% on F2) and 21% on Fe; and the lowest mode of the waves that double the cell, at q = (0, 0, 1/2), is 28 cm⁻¹, moving the atoms mostly along b, with 40% of its kinetic energy on F (19% on F2 and 13% on F3), 40% on Ag and 20% on Fe. Under 40 cm⁻¹ the fit can be off by tens of cm⁻¹, and can hide a weak instability. A mode can be low because its atoms are heavy, so these shares needn't show which atom is held most loosely.", "At 600 K its phonons are strongly damped. Heat then also shifts their frequencies, which is left out, and can change the value by a third or more.", "A separate calculation of its harmonic spectrum, by frozen waves, found no imaginary mode at its own wavevectors.", "The remaining notes are on the crystal's structure and ground state.", "The crystal has moments on Ag, which has no U, and in our tests on such compounds the gap in r²SCAN+U was typically a third of HSE06's."]}, "run_times": {"this_property": ["Drawing of randomly displaced supercells: 2 s on 4 vCPUs (AMD EPYC).", "r²SCAN+U single point, 104 runs (spin-polarised): from 14 s (42 atoms, 9 k-points) to 44 s (70 atoms, 9 k-points) on 16 vCPUs, summing to 44 min.", "PBEsol+U single point, 4 runs (14 atoms, spin-polarised): from 10 s (30 k-points, light settings) to 17 s (48 k-points) on 4 vCPUs (AMD EPYC), summing to 54 s.", "PBEsol+U single point (14 atoms, 243 k-points, spin-polarised): 19 s on 16 vCPUs (AMD EPYC).", "PBEsol+U search for the lowest filling of the orbitals, 2 runs (14 atoms, 18 k-points, spin-polarised, light settings): 11 to 15 s each on 4 vCPUs (AMD EPYC).", "PBEsol+U relaxation (14 atoms, 48 k-points, spin-polarised, 7 steps): 15 s on 16 vCPUs (AMD EPYC).", "PBEsol+U single point with band energies, 3 runs (14 atoms, 243 k-points, spin-polarised): from 19 s (bands at 17 k-points) to 41 s (bands at 191 k-points) on 16 vCPUs (AMD EPYC), summing to 88 s.", "PBEsol+U DFPT permittivity and Born charges with their ground state (14 atoms, 100 k-points, further k-points of its own for the field's response, spin-polarised): 3.3 min on 16 vCPUs (AMD EPYC).", "phono3py and FourPhonon, phonon Boltzmann transport with three-phonon scattering and randomly sampled four-phonon processes, after a fit of force constants to given forces (14 atoms, 686 three-phonon q-points): 6.6 min on 16 vCPUs (AMD EPYC).", "Together these used 15 vCPU-hours."]}}